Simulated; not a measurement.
{"formula": "Mg2Cd3TeS4", "space_group": "I-4m2", "property": "surface energy and band edges", "of": {"face": "(0 0 1)", "termination": "half a plane of Te, with Cd at 1.81 Å beneath it as cut"}, "method": {"name": "r²SCAN+rVV10 on a slab, with HSE06 for the band edges that are marked so", "program": "dft", "known_error": "In our tests on ten faces, ionisation energies were on average 0.4 eV off in HSE06 and 0.8 in r²SCAN, and up to 1.1 and 1.7 too low (MgO), and seven faces' affinities 0.3 and 0.4 eV off on average, and up to 0.9 and 1.2; the surface energy is untested."}, "notes": ["The band edges are the crystal's own, and leave out the face's states in the gap.", "The cut leaves half of one plane on each side, and a face that ends in a whole plane can have very different values.", "The cut breaks 11.3 Cd–Te (2.77 Å) bonds per nm², for the two new faces together.", "The slab is bare and stoichiometric. A learned potential (PET-OMat) chose its cut and starting positions, from which r²SCAN+rVV10 relaxed it, with its middle held. A reconstruction may have been missed.", "The values leave out spin–orbit coupling.", "The remaining notes are on the crystal's structure and ground state.", "The gap in r²SCAN+rVV10 is typically 20 to 30% too narrow, by our tests."], "caution": "Some of these results are doubtful; see the notes after them.", "structure": {"cell": {"a": 4.211, "c": 28.906}, "sites": [["Mg", "4e", 0, 0, 0.4066], ["Cd", "2a", 0, 0, 0], ["Cd", "4e", 0, 0, 0.1875], ["Te", "2c", 0, 0.5, 0.25], ["S", "4f", 0, 0.5, 0.0495], ["S", "4f", 0, 0.5, 0.6375]], "relaxed_in": "r²SCAN+rVV10", "starting_structure": "a calculated one, made by putting other elements into a structure from the Materials Project or the Crystallography Open Database and relaxing it with the learned potential PET-OMat", "slab": {"atoms": 40, "thickness_A": 28.9, "surface_cell": {"a": 5.96, "b": 5.96, "gamma": 90.0}}}, "values": {"surface_energy_J_per_m2": 0.76, "ionisation_energy_eV": 6.33, "electron_affinity_eV": 4.99, "ionisation_energy_hse06_eV": 6.62, "electron_affinity_hse06_eV": 4.85, "gap_at_face_eV": 0.85, "filled_surface_states_above_valence_top_eV": 0.49, "tensile_surface_stress_averaged_over_directions_N_per_m": 1.2, "outer_atoms_move_out_from_slab_middle_A": {"Te": 0.26}}, "ground_state": {"method": "r²SCAN+rVV10", "program": "dft", "energy_above_hull_meV_per_atom": 51, "magnetic_order": "none"}, "notes_on_the_results": {"notes": ["Another cut of this face, which the learned potential puts about as low or lower, wasn't calculated to the end or failed a check."]}, "run_times": {"this_property": ["The learned potential PET-OMat, first guess at the structure, which DFT may not use (10 atoms): 9 s on 4 vCPUs (AMD EPYC).", "The learned potential PET-OMat, screening and relaxations of candidate slabs, 4 runs (at most 128 atoms): from 29 s (1 face) to 7.7 min (14 faces) on 16 vCPUs, summing to 10 min.", "r²SCAN+rVV10 relaxation in a fixed cell (50 atoms, 3 k-points, cell with vacuum, 5 steps): 5 s on one H100 GPU.", "r²SCAN+rVV10 relaxation in a fixed cell, 5 runs (cell with vacuum): from 17 s (40 atoms, 9 k-points, 4 steps) to 83 s (80 atoms, 4 k-points, 5 steps) on 16 vCPUs (AMD EPYC), summing to 3.5 min.", "r²SCAN+rVV10 single point, 9 runs: from 7 s (10 atoms, 48 k-points) to 3.4 min (80 atoms, 4 k-points, cell with vacuum) on 4 vCPUs, summing to 10 min.", "r²SCAN+rVV10 single point, 9 runs: from 17 s (20 atoms, 75 k-points) to 57 s (80 atoms, 5 k-points, cell with vacuum) on 16 vCPUs, summing to 5.0 min.", "r²SCAN+rVV10 single point, 4 runs: from 6 s (20 atoms, 500 k-points) to 8 s (50 atoms, 52 k-points, cell with vacuum) on one H100 GPU, summing to 27 s.", "r²SCAN+rVV10 single point with band energies, 3 runs (cell with vacuum): from 79 s (40 atoms, 25 k-points, bands at 28 k-points) to 4.7 min (80 atoms, 5 k-points, bands at 15 k-points) on 16 vCPUs (AMD EPYC), summing to 9.1 min.", "r²SCAN+rVV10 single point with band energies, 2 runs (10 atoms, bands at 1 k-point): 7 s (25 k-points) and 16 s (81 k-points) on 4 vCPUs.", "HSE06 single point with band energies (10 atoms, 81 k-points, bands at 1 k-point): 59 s on 16 vCPUs (AMD EPYC).", "HSE06 single point (50 atoms, 3 k-points, cell with vacuum): 16 min on 32 vCPUs (AMD EPYC).", "HSE06 single point, 2 runs (cell with vacuum): 3.6 min (20 atoms, 9 k-points) and 25 min (50 atoms, 3 k-points) on 16 vCPUs (AMD EPYC).", "Together these used 25 vCPU-hours and 33 s of an H100.", "These runs were for 6 cuts of its faces together."]}}